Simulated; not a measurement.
{"formula": "Sc6Rh7Ga16", "space_group": "Fm-3m", "property": "electron–phonon coupling and superconductivity", "method": {"name": "An attempt at harmonic phonons and their coupling to the electrons by linear response in r²SCAN, without spin–orbit coupling", "program": "dft", "known_error": "In our tests, several metals that have been made had an imaginary phonon in PBEsol, and of the 48 that didn't, three had one in r²SCAN."}, "structure": {"cell": {"a": 12.322}, "sites": [["Sc", "24e", 0.2846, 0, 0], ["Rh", "4a", 0, 0, 0], ["Rh", "24d", 0, 0.25, 0.25], ["Ga", "32f", 0.1236, 0.1236, 0.1236], ["Ga", "32f", 0.3429, 0.3429, 0.3429]], "relaxed_in": "r²SCAN", "starting_structure": "a calculated one from the Materials Project"}, "values": {"electron_phonon_coupling_lambda": null, "superconducting_temperature_K": null}, "ground_state": {"method": "r²SCAN", "program": "dft", "energy_above_hull_meV_per_atom": 57, "magnetic_order": "none"}, "notes_on_the_results": {"notes": ["No value is given. In r²SCAN it has an imaginary harmonic phonon, of 5.1i meV at Γ. The crystal may distort, or be held by its atoms' own motion, or the functional may be wrong. In that phonon, Ga has 97% of the atoms' mean square displacement. Of the mean square motion between Ga and its nearest neighbours (Ga and Rh), 4% is along the bonds and the rest across them."]}, "run_times": {"this_property": ["r²SCAN single point (29 atoms, 3×3×3 k-mesh): 17 s on 4 vCPUs (AMD EPYC).", "r²SCAN single point (29 atoms, 6×6×6 k-mesh): 13 s on 16 vCPUs (AMD EPYC).", "r²SCAN relaxation (29 atoms, 5×5×5 k-mesh, 2 steps): 10 s on 16 vCPUs (AMD EPYC).", "r²SCAN DFPT electron–phonon coupling with its ground state, Boltzmann resistivity and Eliashberg equations, stopped early after an imaginary phonon (29 atoms, 108 k-points, 4-point q-mesh): 10 min on 60 vCPUs (Intel Xeon).", "Together these used 10 vCPU-hours."]}}